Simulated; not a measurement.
{"formula": "Ba2Sr6MnTi7O22", "space_group": "Cmm2", "property": "magnetic ground state among collinear orders", "method": {"name": "r²SCAN+U (U = 1.7 eV on Mn and 1.4 eV on Ti)", "program": "dft", "known_error": "On oxides and halides with a U in our tests, it told rightly whether a magnet has a net moment or is an antiferromagnet in 158 of 184, missed measured ordered moments by 0.3 μB on average, and gave an order to 10 of 11 that really have none. Its competing phases and elements may have used any of our builds. Put on one zero, their energies agreed within 0.13 meV per atom in nine of ten, but about one magnetic run in fifty ended in another state."}, "notes": ["The moments are spins alone, and a site's is that within a sphere whose radius is about 0.4 of its atom's shortest bond.", "A label such as Ti1 counts that element's sites, in the structure's order.", "In our tests on oxides, the gap in r²SCAN with a U missed measured ones by 0.5 eV on average, and was about as often too wide as too narrow."], "caution": "Some of these results are doubtful; see the notes after them.", "structure": {"cell": {"a": 11.183, "b": 11.233, "c": 7.792}, "sites": [["Ba", "4d", 0.2477, 0, 0.0012], ["Sr", "4d", 0.2575, 0, 0.4948], ["Sr", "4e", 0, 0.2567, 0.4949], ["Sr", "4e", 0, 0.2559, 0.0043], ["Mn", "2a", 0, 0, 0.2778], ["Ti", "2a", 0, 0, 0.7297], ["Ti", "2b", 0, 0.5, 0.2492], ["Ti", "2b", 0, 0.5, 0.7473], ["Ti", "4c", 0.25, 0.25, 0.2523], ["Ti", "4c", 0.25, 0.25, 0.7459], ["O", "2b", 0, 0.5, 0.4978], ["O", "2b", 0, 0.5, 0.9968], ["O", "4c", 0.25, 0.25, 0.4996], ["O", "4c", 0.25, 0.25, 0.9926], ["O", "8f", 0.122, 0.1236, 0.7386], ["O", "8f", 0.1231, 0.3756, 0.2509], ["O", "8f", 0.1239, 0.3745, 0.7433], ["O", "8f", 0.127, 0.1304, 0.2507]], "relaxed_in": "r²SCAN+U (U = 1.7 eV on Mn and 1.4 eV on Ti)", "starting_structure": "a calculated one from the Materials Project"}, "values": {"magnetic_order": "antiferromagnetic", "kind_of_order_is_decided_in_this_method": true, "net_moment_μB_per_formula_unit": 0.0, "site_moments_μB": {"Mn": [3.93, -3.93], "Ti1": [0.1, -0.1]}, "list_of_orders": [{"order": "the ground state's order (spins opposed in all of the Mn–Mn pairs at 7.79 Å and all at 7.92 Å)", "energy_meV_per_magnetic_atom": -30}, {"order": "spins opposed in all of the Mn–Mn pairs at 7.79 Å and half at 7.92 Å", "energy_meV_per_magnetic_atom": -30}, {"order": "spins opposed in all of the Mn–Mn pairs at 7.79 Å and none at 7.92 Å", "energy_meV_per_magnetic_atom": -29}, {"order": "spins opposed in none of the Mn–Mn pairs at 7.79 Å and all at 7.92 Å", "energy_meV_per_magnetic_atom": -2.0}, {"order": "parallel spins", "energy_meV_per_magnetic_atom": 0}]}, "ground_state": {"method": "r²SCAN+U", "program": "dft", "energy_above_hull_meV_per_atom": 64}, "notes_on_the_results": {"notes": ["By their coarse meshes of k-points, the list's energies can be several meV off.", "The lowest calculated mixture of competing phases rests on the fitted energy of Mn, with which that metal's compounds are usually off by 0.1 eV for each of its atoms, and seldom by over 0.3. Alloys and other metal-rich compounds of Mn are left out in r²SCAN+U, and one of them might lower the mixture.", "Spins are opposed in all of the Mn–Mn pairs at 7.79 Å and in all at 7.93 Å. With its spins parallel, the net moment is 5.00 μB per formula unit, which counts the spin outside the spheres too.", "This is the lowest state found from six collinear starts. The list's distances and energies, per Mn, are from rougher runs with fewer k-points, on the structure relaxed from parallel spins. With the two compared states relaxed and with the full k-points, this state lies 34 meV per Mn below parallel spins. In rougher runs, whose k-points may differ, another magnetic order lies only 1.7 meV per Mn above the one that is given, and has a gap in r²SCAN+U that is about 0.5 eV narrower. The list leaves out further states, from −1.1 up."]}}